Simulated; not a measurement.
{"formula": "C7H5BrClNO2", "space_group": "P1", "property": "band gap", "method": {"name": "HSE06, without phonons or spin–orbit coupling, but for the values that name the coupling", "program": "dft", "known_error": "In our tests on crystals of molecules or rare-gas atoms, HSE06's gap was 2 to 4.6 eV narrower than our G₀W₀'s and 3.8 narrower than one measured band gap, though 0.3 above one edge of absorption."}, "notes": ["Coordinates of k are in the reciprocal axes of the conventional cell."], "structure": {"cell": {"a": 3.78, "b": 8.001, "c": 13.94, "alpha": 97.32, "beta": 95.95, "gamma": 99.02}, "sites": [["C", "1a", 0, 0, 0], ["C", "1a", 0.0042, 0.1802, 0.8799], ["C", "1a", 0.092, 0.4577, 0.5247], ["C", "1a", 0.1072, 0.3253, 0.5809], ["C", "1a", 0.2703, 0.6397, 0.5532], ["C", "1a", 0.4049, 0.8788, 0.6752], ["C", "1a", 0.5588, 0.5305, 0.0861], ["C", "1a", 0.6043, 0.6822, 0.1503], ["C", "1a", 0.7296, 0.2468, 0.4013], ["C", "1a", 0.7547, 0.8337, 0.1213], ["C", "1a", 0.7507, 0.1258, 0.4639], ["C", "1a", 0.8045, 0.6719, 0.9693], ["C", "1a", 0.8503, 0.8318, 0.0275], ["C", "1a", 0.9038, 0.4135, 0.4314], ["H", "1a", 0.2975, 0.2012, 0.8867], ["H", "1a", 0.2782, 0.9623, 0.6316], ["H", "1a", 0.3656, 0.9046, 0.7514], ["H", "1a", 0.4383, 0.4088, 0.105], ["H", "1a", 0.6147, -0.0059, 0.444], ["H", "1a", 0.6907, 0.8929, 0.6671], ["H", "1a", 0.7939, 0.954, 0.1695], ["H", "1a", 0.8922, 0.5106, 0.3843], ["H", "1a", 0.8893, 0.1687, 0.8042], ["H", "1a", 0.9165, 0.2844, 0.9245], ["O", "1a", 0.2093, 0.1091, 0.0557], ["O", "1a", 0.2338, 0.7026, 0.6438], ["O", "1a", 0.4232, 0.7209, 0.4971], ["O", "1a", 0.8701, 0.0185, 0.9105], ["N", "1a", 0.6649, 0.5273, 0.9975], ["N", "1a", 0.9437, 0.1661, 0.552], ["Br", "1a", 0.4712, 0.6845, 0.2772], ["Br", "1a", 0.4752, 0.1859, 0.2746], ["Cl", "1a", 0.3681, 0.3631, 0.6937], ["Cl", "1a", 0.9515, 0.6515, 0.8554]], "relaxed_in": "r²SCAN+rVV10", "starting_structure": "a measured one from the Crystallography Open Database"}, "values": {"band_gap_eV": 4.4, "gap_type": "direct", "valence_top_at": "zone-boundary point k = (0.5, 0, −0.5)", "conduction_bottom_at": "zone-boundary point k = (0.5, 0, −0.5)", "least_direct_gap_eV": 4.4, "band_gap_with_spin_orbit_eV": 4.39}, "ground_state": {"method": "r²SCAN+rVV10", "program": "dft", "energy_above_hull_meV_per_atom": 318, "band_gap_eV": 3.56, "magnetic_order": "none"}, "notes_on_the_results": {"notes": ["The gap with spin–orbit coupling is HSE06's, less the 0.01 eV that the coupling takes from the gap in r²SCAN on this structure.", "The remaining notes are on the crystal's structure and ground state.", "Its volume ends 7% smaller than in the measured structure from which it began. The calculation leaves out thermal and zero-point expansion."]}, "run_times": {"this_property": ["HSE06 single point with band energies (34 atoms, 18 k-points, bands at 6 k-points): 34 s on 16 vCPUs (AMD EPYC).", "r²SCAN single point, 2 runs (34 atoms): 9 s (24 k-points) and 24 s (108 k-points) on 16 vCPUs (AMD EPYC).", "r²SCAN single point with band energies, 2 runs (34 atoms, 24 k-points): 9 s (bands at 7 k-points) and 16 s (bands at 95 k-points) on 16 vCPUs (AMD EPYC).", "r²SCAN+SOC single point with band energies (34 atoms, 24 k-points, with a search for the band edges over many further k-points): 2.4 min on 16 vCPUs (AMD EPYC).", "Together these used 62 vCPU-minutes.", "Of these, the runs added for a study of the band edges with spin–orbit coupling (methods run: r²SCAN, r²SCAN+SOC) used 53 vCPU-minutes.", "A calculation may also rest on runs that weren't added for it."]}}